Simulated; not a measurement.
{"formula": "HoAuIn", "space_group": "P-62m", "property": "Bader charges", "method": {"name": "r²SCAN, with Bader's analysis of the density", "program": "our DFT code", "known_error": "In our tests on ten compounds of lanthanides with 4f in the core, our DFT code's charge on the lanthanide was 0.03 to 0.08 e higher than VASP's, and no other element's differed by more."}, "notes": ["Sites are numbered by element in the order of the structure's list, and are given only where an element's atoms differ by 0.05 e or more.", "A Bader charge is not an oxidation state: in a salt it's usually smaller, and in an alloy it also counts how the atoms share the space.", "Our own script averages the atoms' charges, and gives any maximum of the density on a bond between two like atoms of a non-metal or metalloid to those atoms.", "Electrons between the atoms, as in an electride, count as an atom's unless the density has a maximum there.", "The values leave out spin–orbit coupling.", "The remaining notes are on the crystal's structure and ground state.", "Ho is calculated as trivalent, with its 4f electrons held in the core, so their moment and levels are left out. Its PAW file is pslibrary's, regenerated with an added f projector that was set by agreement with VASP.", "The ground state's values with spin–orbit coupling are our DFT code's without it, plus the changes that VASP finds in r²SCAN, since our DFT code can't add it with our PAW files that hold 4f electrons in the core."], "caution": "The crystal's structure or ground state is in some doubt; see the notes after the results.", "structure": {"cell": {"a": 7.719, "c": 3.901}, "sites": [["Ho", "3f", 0.403, 0, 0], ["Au", "1a", 0, 0, 0], ["Au", "2d", "1/3", "2/3", 0.5], ["In", "3g", 0.7371, 0, 0.5]], "relaxed_in": "r²SCAN", "starting_structure": "a measured one from the Crystallography Open Database"}, "values": {"mean_charges_e": {"Ho": 1.64, "Au": -1.64, "In": 0.0}, "charges_of_unlike_sites_e": {"Au1": -1.45, "Au2": -1.74}, "mean_basin_volumes_Å3": {"Ho": 16.8, "Au": 27.9, "In": 22.4}}, "ground_state": {"method": "r²SCAN", "program": "our DFT code", "energy_above_hull_meV_per_atom": 0, "magnetic_order_without_4f_moments": "none"}, "notes_on_the_results": {"notes": ["The remaining notes are on the crystal's structure and ground state.", "Learned potentials relaxed some other structures of this formula and put them higher, and DFT didn't calculate them, so one may still be lower."]}, "run_times": {"this_property": ["Our DFT code, r²SCAN single point with Bader charges (9 atoms, 637 k-points): 60 s on 4 vCPUs (AMD EPYC)."]}}